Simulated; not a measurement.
{"formula": "BiVO4", "space_group": "Pbcn", "property": "spin–orbit splittings at the band edges", "method": {"name": "r²SCAN with spin–orbit coupling", "program": "dft", "known_error": "In our tests on 11 semiconductors with no atom heavier than tellurium, r²SCAN's split-off energies were typically 5% under the measured ones (in Carrier and Wei, arXiv:cond-mat/0403409), while its gaps are usually too narrow, and its spin splittings have had only one test against measurement (Sakano et al., arXiv:1205.3005)."}, "notes": ["The bands, and so the gap, were made self-consistent with spin–orbit coupling, with no atom moved.", "The crystal has an inversion, which with time reversal keeps every level twofold, so no band's spins are split.", "Coordinates of k are in the reciprocal axes of the conventional cell.", "The remaining notes are on the crystal's structure and ground state.", "A real form can lie above another if it is made at high pressure or temperature. DFT can also misrank two forms, as r²SCAN puts rutile above anatase, and hcp Co above bcc.", "With spin–orbit coupling a gap in r²SCAN is usually too narrow, so it needn't be nearer the real one than the gap without."], "values": {"r²SCAN_gap_without_the_coupling_eV": 2.79, "r²SCAN_gap_with_the_coupling_eV": 2.63, "valence_top_at": "near k = (0, 0, 0.44)", "conduction_bottom_at": "near k = (0.46, 0, 0)", "valence_spin_splitting_meV": 0, "valence_spin_splitting_coefficient_α_eV_Å": 0, "conduction_spin_splitting_meV": 0, "conduction_spin_splitting_coefficient_α_eV_Å": 0}, "structure": {"cell": {"a": 5.023, "b": 11.979, "c": 5.307}, "sites": [["Bi", "4c", 0, 0.1148, 0.25], ["V", "4c", 0, 0.3935, 0.25], ["O", "8d", 0.1467, 0.3076, 0.0436], ["O", "8d", 0.2442, 0.0343, 0.9154]], "relaxed_in": "r²SCAN", "starting_structure": "a measured one from the Crystallography Open Database"}, "ground_state": {"method": "r²SCAN", "program": "dft", "energy_above_hull_meV_per_atom": 8, "magnetic_order": "none"}, "notes_on_the_results": {"notes": ["Without the coupling, neither edge is a threefold level that lies clear of the other bands, so no split-off energy is given.", "The remaining notes are on the crystal's structure and ground state.", "The crystal lies 8 meV per atom above another structure of this formula, one from the Materials Project in space group I4_1/a.", "Without spin–orbit coupling, a wide gap in r²SCAN of an oxide of Bi is typically within about 10% of the measured edge of absorption."]}, "run_times": {"this_property": ["r²SCAN+SOC single point with band energies (24 atoms, 32 k-points, with a search for the band edges over many further k-points): 24 s on 16 vCPUs (AMD EPYC)."]}}